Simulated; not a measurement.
{"formula": "Hf3Ti", "space_group": "Imm2", "property": "orbital make-up of the electronic states", "method": {"name": "r²SCAN, with Löwdin's projections of the states", "program": "our DFT code", "known_error": "In our tests on 61 crystals, our DFT code and VASP agreed within 0.05 eV on a centre and 1 point on a share nine times in ten, but another choice of orbitals often changes a share by 10 to 60% of itself, and typically moves a centre by 0.1 eV, or by 0.3 for an early metal's d and 0.7 for a metal's p."}, "notes": ["Our DFT code projects the states on free atoms' orbitals, made orthogonal by Löwdin's method, and our own script averages over energy, so counts and shares are approximate.", "A shell's centre is the mean energy of the middle 80% of its filled states, over all its element's atoms, and its marks are the means around their 10% and 90% points. Its count includes its share of the bonds, so a formally empty shell has one too.", "Energies are from the Fermi level, and states are counted down to −17 eV. A shell may have gaps between its marks, so its centre is a mean and needn't be a level. Weight in a distant band can pull a mark far out, and the centre too.", "Densities of states are of both spins, and are converged to about 5%, except beside narrow peaks and in dips. Those at the Fermi level are averaged over about 0.1 eV, so beside a steep edge they take in its tail.", "The rest of the states lies in shells that aren't named, such as most elements' outer s, or in no orbital, as between the atoms. Most metals' empty p shells aren't projected on, so their neighbours' counts and shares take in part of that weight.", "These states are calculated without spin–orbit coupling, which would split Hf 5d."], "values": {"filled_shells": {"Hf 5d": {"electrons_per_atom": 3.1, "centre_eV": -1.78, "lower_mark_eV": -3.4, "upper_mark_eV": -0.5}, "Ti 3d": {"electrons_per_atom": 2.8, "centre_eV": -1.34, "lower_mark_eV": -2.9, "upper_mark_eV": -0.4}}, "states_at_the_fermi_level_per_eV_per_atom": 0.72, "mean_states_per_eV_per_atom_in_ranges_from_the_fermi_level": {"−1.5 to 0 eV": 1.08, "−0.3 to 0 eV": 0.66, "0 to 0.3 eV": 1.11, "0 to 1.5 eV": 1.6}, "shares_at_the_fermi_level_percent": {"Hf 5d": 57, "Ti 3d": 31, "the rest": 11}, "states_at_the_fermi_level_per_eV_per_atom_of_its_element": {"Hf 5d": 0.55, "Ti 3d": 0.91}}, "structure": {"cell": {"a": 3.15, "b": 9.89, "c": 5.432}, "sites": [["Hf", "2a", 0, 0, 0], ["Hf", "4d", 0, 0.2456, 0.3427], ["Ti", "2b", 0, 0.5, 0.0124]], "relaxed_in": "r²SCAN", "starting_structure": "a calculated one from the Alexandria database"}, "ground_state": {"method": "r²SCAN", "program": "our DFT code", "energy_above_hull_meV_per_atom": 42, "magnetic_order": "none"}, "notes_on_the_results": {"notes": ["Within 1.5 eV of the Fermi level the density of states, per eV and atom and averaged over about 0.1 eV, is highest (1.81) at +1.25 eV. Within 1.5 eV of the Fermi level it is lowest (0.63) at −0.40 eV.", "The remaining notes are on the crystal's structure and ground state.", "Another structure of this formula, one from OQMD in space group P6_3/mmc, lies 9 meV per atom below the crystal."]}, "run_times": {"this_property": ["Our DFT code, r²SCAN single point with density of states (4 atoms, 12×12×12 k-mesh, 22×22×22 k-mesh for the density of states): 1.8 min on 16 vCPUs (Intel Xeon)."]}}